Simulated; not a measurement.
{"material": "amorphous SiO₂/largely crystalline HfO₂ with an oxide layer of 50% Ca and 50% Ta", "family": "dipole layers between amorphous silica and largely crystalline hafnia", "design": {"dopant": "Ta", "codopant": "Ca", "share": 50}, "added_cations_1e14_per_cm2": {"Ca": 3.63, "Ta": 3.63}, "method": "Learned potentials made this structure. NEP89 quenched the two films, and PET-MAD relaxed them, and then, with every mass set to 25 u, melted the middle of the stack at 5000 K, held it at 3200 K for 4.5 ps, cooled it to 1400 K in 9 ps and then to 100 K, and relaxed it. r²SCAN at 500 eV (PAW, Γ point, dipole correction) then relaxed it for up to 12 steps, towards 0.12 eV/Å. Atoms tagged 0 stayed where the potentials put them, and those tagged 2 moved as one body. The undoped stacks' and crystalline oxides' values were calculated beforehand in the DFT code, with the same PAW files. A threshold shift is the vacuum step of a blank, which is the same stack with a layer of HfO₂, less this stack's.", "check_against_measurements": "This method missed its check: for six elements, differences between mean shifts were 0.32 V off, where 0.25 was allowed and predicting no change gives 0.44. That supports a large change's direction, and not its size. The other quantities are unchecked. No measured shift was compared for Ca.", "limits": "There is no silicon channel, gate metal or fixed charge, and the layer was put at the interface by hand. The potentials have no explicit long-range electrostatics. PET-MAD's energies favour large dipoles more than r²SCAN's do, so it probably exaggerates differences between layers. The slab's free faces can set its gap. The melt's height is fixed by an assumed volume for each oxide, which the added thickness mostly repeats.", "note": "This is one small glass. Its step scatters from glass to glass by 0.6 to 1.2 V, depending on the layer, so only the mean of many is a prediction. A state's shares are as the DFT code divides it among the atoms, and another division would give other shares.", "zero_of_the_shifts": "The blank only adds HfO₂ to HfO₂, which should shift nothing, yet its vacuum step lies 0.26 ± 0.05 V from that of the stack with no layer, for an unknown cause. So the zero of these shifts is unsure by about that much, and those from the blank were mostly more negative than the measured ones.", "threshold_shift_of_all_cells_V": {"mean": -0.554, "standard_error": 0.076, "cells": 128, "mean_from_the_stack_with_no_layer": -0.289}, "r2SCAN": {"vacuum_step_hafnia_less_silica_eV": 1.077, "slab_gap_eV": 1.891, "highest_filled_state_shares": {"O": 0.96, "Si": 0.0, "Hf": 0.04, "Ca": 0.0, "Ta": 0.0}, "lowest_empty_state_shares": {"O": 0.51, "Si": 0.48, "Hf": 0.0, "Ca": 0.0, "Ta": 0.0}, "threshold_shift_V": -1.874, "largest_force_left_eV_per_angstrom": 0.065, "dopants": {"Ca": {"effective_coordination_number": 5.47, "oxygen_bond_angstrom": 2.349, "share_of_its_oxygens_on_Si": 0.41, "share_of_its_oxygens_on_Hf": 0.64}, "Ta": {"effective_coordination_number": 4.96, "oxygen_bond_angstrom": 1.935, "share_of_its_oxygens_on_Si": 0.05, "share_of_its_oxygens_on_Hf": 0.79}}, "Si_O_Si_bridges": 43, "oxygens_on_one_Si": 8, "O_O_bonds": 0}, "structure_from_the_learned_potentials": {"cell_angstrom": [10.5, 10.5, 29.0], "elements": "O Si O O Si O O O Si O O O Si Si O O Si O O Si Si Si O O O O O O O Si Si O O Si O Si Si O Si O O O O O O O Si O O Si O Si O Si O Si O O O Si O O O Si O O Si Si O O O O O O Hf O O Hf O Hf O Hf O O Hf O O O O O O Hf O O Hf Hf O O Hf O Hf O O O O O O Hf Hf Hf O Hf O Hf Hf O Hf O O O O Hf O O O Hf Hf O O Hf O O O Hf O O Hf O O O Hf O O O Ca O Ta Ca O O Ca O Ta O O Ta O O O Ta O O Ca O O O", "tags": "1110100111100111100000000110110111001101000010001111101001101001000010112221222212112121221121211111221121111122211211221122122112221211122212211111111111111111111111", "positions_angstrom": [[0.486, 8.543, 12.672], [10.119, 9.793, 13.264], [6.523, 6.551, 8.763], [5.727, 4.44, 7.264], [7.501, 8.879, 11.816], [9.86, 3.636, 5.864], [4.069, 10.345, 7.603], [8.072, 8.086, 10.513], [0.84, 1.852, 11.822], [6.708, 3.901, 9.647], [5.007, 7.264, 14.334], [3.89, 1.062, 5.26], [5.192, 7.603, 6.048], [6.159, 1.02, 10.814], [0.853, 4.793, 9.926], [3.229, 5.724, 9.007], [1.63, 6.076, 9.254], [2.062, 2.992, 5.613], [9.553, 6.292, 6.022], [6.739, 4.906, 8.422], [4.602, 10.347, 6.058], [10.162, 10.208, 6.49], [0.714, 2.523, 7.8], [4.682, 3.587, 5.176], [3.867, 2.398, 7.519], [7.184, 5.584, 14.401], [2.415, 2.015, 12.066], [0.279, 1.008, 5.693], [8.891, 2.35, 8.986], [7.866, 8.022, 8.95], [3.622, 2.554, 5.899], [0.129, 5.922, 12.218], [4.93, 1.518, 11.714], [6.644, 7.044, 14.184], [6.201, 0.14, 6.225], [4.479, 6.776, 8.892], [1.204, 7.211, 12.059], [0.446, 1.51, 10.294], [4.22, 1.172, 8.545], [3.203, 1.071, 9.784], [7.399, 4.626, 5.288], [4.439, 8.884, 5.35], [8.222, 4.952, 7.735], [5.248, 6.187, 5.254], [5.72, 1.181, 9.236], [1.017, 6.368, 7.73], [5.783, 4.693, 5.671], [9.318, 7.638, 8.358], [2.54, 6.821, 12.85], [10.419, 4.632, 11.256], [3.166, 9.984, 12.008], [3.436, 0.908, 11.424], [0.228, 0.724, 12.769], [8.778, 4.847, 6.188], [6.445, 9.976, 11.261], [7.301, 9.563, 6.728], [8.658, 9.953, 5.949], [0.354, 3.376, 12.224], [1.438, 7.255, 10.392], [10.303, 7.266, 7.114], [7.478, 1.924, 11.12], [10.142, 0.188, 8.044], [4.367, 7.405, 7.419], [8.044, 3.085, 10.152], [7.586, 9.566, 8.33], [0.325, 8.695, 6.46], [10.347, 1.604, 8.812], [0.586, 2.57, 6.185], [8.91, 4.267, 10.844], [6.732, 8.081, 6.325], [8.639, 9.628, 12.641], [4.644, 7.656, 10.145], [8.772, 9.476, 21.81], [5.272, 6.753, 22.009], [1.773, 8.227, 23.394], [8.816, 4.244, 18.481], [3.514, 1.831, 23.818], [0.019, 0.391, 22.288], [5.265, 4.224, 21.812], [0.019, 5.64, 22.295], [0.498, 0.798, 17.048], [5.274, 8.226, 23.399], [3.472, 5.571, 20.132], [5.109, 2.502, 16.05], [7.02, 0.389, 22.296], [9.708, 7.94, 19.724], [7.018, 1.829, 23.824], [6.908, 5.782, 20.153], [0.022, 9.522, 23.762], [1.77, 6.752, 22.007], [9.188, 2.35, 16.076], [0.449, 6.103, 16.876], [1.769, 1.503, 22.002], [10.326, 4.526, 15.856], [8.766, 2.976, 23.399], [8.78, 6.226, 19.439], [4.371, 7.993, 19.394], [4.344, 0.062, 15.218], [5.198, 5.98, 18.995], [7.152, 8.352, 19.235], [1.766, 2.975, 23.396], [7.025, 9.522, 23.772], [0.527, 2.783, 19.111], [2.757, 1.934, 17.665], [3.522, 7.083, 23.818], [1.434, 6.947, 18.482], [6.549, 6.185, 17.497], [4.966, 2.418, 19.8], [7.346, 7.988, 17.124], [1.807, 4.526, 19.696], [0.018, 1.828, 23.82], [3.52, 5.64, 22.293], [8.771, 6.753, 22.008], [1.875, 1.15, 19.442], [5.55, 9.7, 19.467], [8.769, 1.506, 22.006], [8.75, 2.685, 19.656], [7.364, 8.109, 15.166], [3.524, 9.525, 23.77], [0.023, 7.08, 23.823], [5.418, 1.073, 18.324], [8.885, 9.682, 19.599], [5.277, 9.473, 21.813], [5.27, 1.502, 22.01], [1.403, 6.61, 15.28], [8.773, 8.226, 23.396], [7.019, 5.638, 22.297], [0.006, 5.378, 20.191], [2.976, 2.872, 20.052], [3.519, 0.389, 22.292], [7.01, 4.271, 23.773], [1.776, 9.474, 21.809], [7.332, 0.481, 15.688], [5.266, 2.977, 23.398], [7.108, 0.186, 20.257], [10.493, 0.42, 20.179], [3.428, 6.842, 15.427], [8.76, 4.225, 21.815], [7.024, 7.079, 23.824], [1.766, 4.224, 21.813], [0.524, 2.874, 16.938], [0.012, 4.271, 23.769], [3.515, 4.274, 23.77], [3.853, 0.524, 20.183], [2.139, 0.22, 15.586], [4.668, 4.0, 18.28], [9.183, 0.484, 16.44], [4.324, 8.18, 12.228], [8.663, 1.181, 18.346], [1.971, 2.734, 15.481], [1.471, 4.558, 14.12], [6.857, 2.897, 20.004], [2.813, 8.137, 18.204], [10.102, 10.006, 14.874], [3.542, 4.807, 15.353], [3.608, 3.402, 16.663], [2.757, 8.602, 16.355], [1.776, 4.524, 17.592], [9.084, 6.672, 17.377], [5.606, 0.582, 16.38], [5.721, 9.329, 17.347], [2.166, 9.798, 18.669], [7.927, 4.527, 16.225], [6.74, 7.74, 12.65], [8.865, 9.358, 17.474], [3.933, 6.596, 17.344]]}, "structure_after_r2SCAN": {"cell_angstrom": [10.5, 10.5, 29.0], "elements": "O Si O O Si O O O Si O O O Si Si O O Si O O Si Si Si O O O O O O O Si Si O O Si O Si Si O Si O O O O O O O Si O O Si O Si O Si O Si O O O Si O O O Si O O Si Si O O O O O O Hf O O Hf O Hf O Hf O O Hf O O O O O O Hf O O Hf Hf O O Hf O Hf O O O O O O Hf Hf Hf O Hf O Hf Hf O Hf O O O O Hf O O O Hf Hf O O Hf O O O Hf O O Hf O O O Hf O O O Ca O Ta Ca O O Ca O Ta O O Ta O O O Ta O O Ca O O O", "tags": "1110100111100111100000000110110111001101000010001111101001101001000010112221222212112121221121211111221121111122211211221122122112221211122212211111111111111111111111", "positions_angstrom": [[0.338, 8.471, 12.578], [10.007, 9.708, 13.246], [6.46, 6.518, 8.768], [5.727, 4.44, 7.264], [7.411, 8.819, 11.805], [9.86, 3.636, 5.864], [4.069, 10.345, 7.603], [8.076, 8.069, 10.512], [0.774, 1.737, 11.798], [6.678, 3.858, 9.604], [4.87, 6.965, 14.15], [3.89, 1.062, 5.26], [5.192, 7.603, 6.048], [6.122, 0.995, 10.822], [0.846, 4.732, 9.86], [3.236, 5.708, 8.992], [1.637, 6.037, 9.243], [2.062, 2.992, 5.613], [9.553, 6.292, 6.022], [6.739, 4.906, 8.422], [4.602, 10.347, 6.058], [10.162, 10.208, 6.49], [0.714, 2.523, 7.8], [4.682, 3.587, 5.176], [3.867, 2.398, 7.519], [7.072, 5.353, 14.111], [2.336, 1.963, 12.063], [0.279, 1.008, 5.693], [8.893, 2.339, 9.0], [7.889, 8.054, 8.961], [3.622, 2.554, 5.899], [0.135, 5.823, 12.162], [4.875, 1.469, 11.71], [6.5, 6.81, 14.01], [6.201, 0.14, 6.225], [4.479, 6.776, 8.892], [1.133, 7.172, 12.034], [0.456, 1.383, 10.258], [4.22, 1.172, 8.545], [3.179, 1.142, 9.751], [7.399, 4.626, 5.288], [4.439, 8.884, 5.35], [8.222, 4.952, 7.735], [5.248, 6.187, 5.254], [5.711, 1.167, 9.232], [1.017, 6.368, 7.73], [5.783, 4.693, 5.671], [9.318, 7.638, 8.358], [2.482, 6.893, 12.846], [10.386, 4.573, 11.168], [3.054, 9.942, 11.83], [3.372, 0.896, 11.384], [0.112, 0.638, 12.731], [8.778, 4.847, 6.188], [6.397, 9.938, 11.204], [7.301, 9.563, 6.728], [8.658, 9.953, 5.949], [0.216, 3.257, 12.088], [1.41, 7.197, 10.377], [10.303, 7.266, 7.114], [7.44, 1.908, 11.116], [10.142, 0.188, 8.044], [4.367, 7.405, 7.419], [8.004, 3.068, 10.148], [7.586, 9.566, 8.33], [0.325, 8.695, 6.46], [10.347, 1.604, 8.812], [0.586, 2.57, 6.185], [8.854, 4.304, 10.763], [6.732, 8.081, 6.325], [8.515, 9.583, 12.646], [4.602, 7.682, 10.129], [8.438, 9.176, 21.602], [4.939, 6.454, 21.802], [1.439, 7.928, 23.188], [8.503, 3.954, 18.302], [3.18, 1.532, 23.611], [-0.315, 0.091, 22.081], [4.932, 3.924, 21.605], [-0.315, 5.34, 22.088], [0.175, 0.619, 17.077], [4.941, 7.927, 23.192], [3.137, 5.285, 19.917], [4.794, 2.27, 15.871], [6.686, 0.09, 22.089], [9.379, 7.653, 19.548], [6.684, 1.529, 23.616], [6.57, 5.496, 19.941], [-0.311, 9.223, 23.555], [1.436, 6.453, 21.8], [8.887, 2.118, 15.912], [0.136, 5.93, 16.684], [1.435, 1.204, 21.796], [9.967, 4.32, 15.719], [8.433, 2.676, 23.192], [8.46, 5.943, 19.265], [4.067, 7.691, 19.128], [4.077, -0.142, 15.007], [4.866, 5.713, 18.793], [6.819, 8.076, 19.048], [1.433, 2.676, 23.189], [6.692, 9.223, 23.565], [0.211, 2.518, 18.972], [2.454, 1.786, 17.489], [3.188, 6.784, 23.611], [1.106, 6.982, 18.135], [6.202, 5.932, 17.269], [4.633, 2.135, 19.62], [7.026, 7.731, 16.972], [1.494, 4.184, 19.539], [-0.315, 1.529, 23.612], [3.186, 5.34, 22.086], [8.438, 6.454, 21.801], [1.549, 0.829, 19.189], [5.186, 9.435, 19.284], [8.435, 1.207, 21.799], [8.408, 2.444, 19.529], [7.201, 7.853, 15.017], [3.191, 9.226, 23.563], [-0.31, 6.781, 23.616], [5.082, 0.818, 18.125], [8.55, 9.377, 19.435], [4.944, 9.174, 21.606], [4.936, 1.203, 21.802], [1.061, 6.323, 15.039], [8.44, 7.927, 23.189], [6.686, 5.339, 22.09], [-0.286, 5.127, 19.966], [2.652, 2.542, 19.882], [3.186, 0.09, 22.086], [6.676, 3.972, 23.566], [1.442, 9.175, 21.602], [7.062, 0.232, 15.524], [4.933, 2.678, 23.191], [6.75, -0.088, 20.05], [10.215, 0.075, 19.951], [3.132, 6.555, 15.032], [8.427, 3.926, 21.608], [6.69, 6.78, 23.617], [1.433, 3.925, 21.606], [0.171, 2.696, 16.826], [-0.322, 3.972, 23.562], [3.182, 3.975, 23.563], [3.513, 0.206, 19.985], [1.889, -0.006, 15.714], [4.337, 3.75, 18.095], [8.884, 0.285, 16.384], [4.273, 8.223, 12.234], [8.312, 0.943, 18.195], [1.585, 2.492, 15.361], [1.056, 4.253, 14.08], [6.523, 2.632, 19.817], [2.636, 7.903, 17.781], [9.992, 9.853, 14.844], [3.177, 4.518, 15.069], [3.308, 3.19, 16.473], [2.551, 8.306, 15.904], [1.404, 4.37, 17.439], [8.747, 6.406, 17.222], [5.328, 0.337, 16.195], [5.374, 9.066, 17.138], [2.166, 9.695, 18.093], [7.637, 4.306, 16.038], [6.611, 7.648, 12.529], [8.557, 9.098, 17.316], [3.602, 6.299, 17.031]]}, "run_times": ["melt and quench of 2 cells with the learned potential PET-MAD, 64 runs (166 atoms): 2,098 to 5,606 s each on 4 vCPUs (AMD EPYC, Intel Xeon).", "r²SCAN relaxation, 128 runs (166 atoms): 123 to 838 s each on 16 vCPUs (AMD EPYC, Intel Xeon).", "HSE06 single point, 4 runs (166 atoms): 647 to 908 s each on 16 vCPUs (AMD EPYC, Intel Xeon)."]}